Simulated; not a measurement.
{"formula": "Cs5AuI4", "space_group": "I4/m", "property": "Bader charges", "method": {"name": "r²SCAN+rVV10, with Bader's analysis of the density", "program": "our DFT code", "known_error": "In our tests on over 100 crystals, our DFT code's and VASP's mean charges of an element differed by 0.01 e in the median, and by about 0.3 e at most, in perchlorates, where our DFT code's match a calculation with all the electrons."}, "notes": ["A Bader charge is not an oxidation state: in a salt it's usually smaller, and in an alloy it also counts how the atoms share the space.", "Our own script averages the atoms' charges, and gives any maximum of the density on a bond between two like atoms of a non-metal or metalloid to those atoms.", "The values leave out spin–orbit coupling.", "The remaining notes are on the crystal's structure and ground state.", "In our tests on compounds of Rh, Ir, Pd, Pt or Au with oxygen or a halogen, the gap in r²SCAN+rVV10 was typically 30 to 50% narrower than HSE06's, which may itself be too wide.", "With spin–orbit coupling a gap in r²SCAN+rVV10 is usually too narrow, so it needn't be nearer the real one than the gap without."], "structure": {"cell": {"a": 11.968, "c": 7.595}, "sites": [["Cs", "2a", 0, 0, 0], ["Cs", "8h", 0.2117, 0.4029, 0], ["Au", "2b", 0, 0, 0.5], ["I", "8h", 0.0948, 0.6985, 0]], "relaxed_in": "r²SCAN+rVV10", "starting_structure": "a calculated one from the Alexandria database"}, "values": {"mean_charges_e": {"Cs": 0.81, "Au": -0.8, "I": -0.81}, "mean_basin_volumes_Å3": {"Cs": 42.1, "Au": 55.0, "I": 63.4}}, "ground_state": {"method": "r²SCAN+rVV10", "program": "our DFT code", "energy_above_hull_meV_per_atom": 61, "magnetic_order": "none"}, "notes_on_the_results": {"notes": ["The basins leave out 5% of the cell, where the density is under 0.001 electrons per bohr³."]}, "run_times": {"this_property": ["Our DFT code, r²SCAN+rVV10 single point with Bader charges (10 atoms, 96 k-points): 45 s on 4 vCPUs (Intel Xeon)."]}}